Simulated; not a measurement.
{"series": "Reduction of Mo(V) with n × fluoride, at a net charge of −2, to Mo(IV), with a proton for each electron", "what_changes": "the number of ligands, n", "about": "These values are gathered from the members' own records, and the series may have further members that aren't given here. A pair of members is compared in the methods that have both. The methods disagree on it if two put it in opposite orders, each by more than any stated margin, and it's otherwise too close to tell if one is within that margin. Signs are counted likewise. A percentage is null where the mean size is within the margin. Agreement between methods doesn't show that they're right.", "quantities": [{"quantity": "standard potential against the hydrogen electrode, in V, with 12 outer waters", "methods_and_checks": ["Single points in def2-TZVPD and SMD water, with any CCSD(T) in a local approximation (DLPNO) and near its basis limit, on B3LYP-D4's structures and vibrations of the lowest forms that a learned potential proposed, at 25 °C. Any CCSD(T) has ωB97M-V's outer waters. All methods share their arrangements, which scatter by about 6 kJ/mol a solute, so small differences between members may be chance. Against 76 potentials that were measured, or follow from measured constants, ωB97M-V's values with 12 outer waters were 0.20 V off on average (34% of their mean size), with a mean error of +0.12. The other methods' average misses were: PBE0-D3(BJ) 0.19, r²SCAN-D4 0.31, CCSD(T) 0.08 (on 12). Between like-charged cases that differ only in the ion or the ligand, the 104 changes were off by 35% of their measured mean size, and 96% of the 83 of 0.2 V or more had the right sign. Within one oxidation state, the 46 changes were off by 14% of their measured mean size, and 100% of the 35 of 0.2 V or more had the right sign. The check of ωB97M-V, whose marks were 0.3 V, 50% and 85%, was passed."], "members": [{"member": "n = 1", "note": "[MoOF(OH)₄]²⁻ + H⁺ + e⁻ ⇌ [MoF(OH)₅]²⁻.", "ωB97M-V": -0.27, "PBE0-D3(BJ)": -0.33, "r²SCAN-D4": -0.63}, {"member": "n = 2", "note": "[MoOF₂(OH)₃]²⁻ + H⁺ + e⁻ ⇌ [MoF₂(OH)₄]²⁻.", "ωB97M-V": -0.31, "PBE0-D3(BJ)": -0.33, "r²SCAN-D4": -0.62}, {"member": "n = 3", "note": "[MoOF₃(OH)₂]²⁻ + H⁺ + e⁻ ⇌ [MoF₃(OH)₃]²⁻. Its record lists a doubt.", "ωB97M-V": -0.16, "PBE0-D3(BJ)": -0.21, "r²SCAN-D4": -0.53}, {"member": "n = 4", "note": "[MoOF₄(OH)]²⁻ + H⁺ + e⁻ ⇌ [MoF₄(OH)₂]²⁻.", "ωB97M-V": -0.18, "PBE0-D3(BJ)": -0.25, "r²SCAN-D4": -0.54}, {"member": "n = 5", "note": "[MoOF₅]²⁻ + H⁺ + e⁻ ⇌ [MoF₅(OH)]²⁻.", "ωB97M-V": -0.16, "PBE0-D3(BJ)": -0.21, "r²SCAN-D4": -0.52}], "agreement": {"margin": 0.05, "all methods": {"on_each_member's_sign": {"agree": 5, "disagree": 0}, "on_each_pair's_order": {"agree": 6, "disagree": 0, "too_close_to_tell": 4}}, "PBE0-D3(BJ) against ωB97M-V": {"on_each_member's_sign": {"agree": 5, "disagree": 0}, "on_each_pair's_order": {"agree": 6, "disagree": 0, "too_close_to_tell": 4}, "mean_difference": -0.05, "mean_absolute_difference_as_percent_of_the_mean_size": 23.1, "mean_absolute_difference_in_changes_between_members_as_percent_of_their_mean_size": 26.8}, "r²SCAN-D4 against ωB97M-V": {"on_each_member's_sign": {"agree": 5, "disagree": 0}, "on_each_pair's_order": {"agree": 6, "disagree": 0, "too_close_to_tell": 4}, "mean_difference": -0.352, "mean_absolute_difference_as_percent_of_the_mean_size": 163.0, "mean_absolute_difference_in_changes_between_members_as_percent_of_their_mean_size": 29.3}}}, {"quantity": "standard potential against the hydrogen electrode, in V, with no outer waters", "methods_and_checks": ["Single points in def2-TZVPD and SMD water, with any CCSD(T) in a local approximation (DLPNO) and near its basis limit, on B3LYP-D4's structures and vibrations of the lowest forms that a learned potential proposed, at 25 °C. Each species' form was chosen by ωB97M-V, allowing for outer waters, and so needn't be its lowest without them, or in another method. Against 76 potentials that were measured, or follow from measured constants, ωB97M-V's values with no outer waters were 0.47 V off on average (83% of their mean size), with a mean error of +0.43. The other methods' average misses were: PBE0-D3(BJ) 0.36, r²SCAN-D4 0.27, LC-ωPBE-D3(BJ) 0.44, CCSD(T) 0.29 (on 12). Between like-charged cases that differ only in the ion or the ligand, the 104 changes were off by 29% of their measured mean size, and 99% of the 83 of 0.2 V or more had the right sign. Within one oxidation state, the 46 changes were off by 18% of their measured mean size, and 100% of the 35 of 0.2 V or more had the right sign. The check of ωB97M-V, whose marks were 0.3 V, 50% and 85%, was missed."], "members": [{"member": "n = 1", "note": "[MoOF(OH)₄]²⁻ + H⁺ + e⁻ ⇌ [MoF(OH)₅]²⁻.", "ωB97M-V": -0.28, "PBE0-D3(BJ)": -0.39, "r²SCAN-D4": -0.67, "LC-ωPBE-D3(BJ)": -0.22}, {"member": "n = 2", "note": "[MoOF₂(OH)₃]²⁻ + H⁺ + e⁻ ⇌ [MoF₂(OH)₄]²⁻.", "ωB97M-V": -0.27, "PBE0-D3(BJ)": -0.38, "r²SCAN-D4": -0.66, "LC-ωPBE-D3(BJ)": -0.21}, {"member": "n = 3", "note": "[MoOF₃(OH)₂]²⁻ + H⁺ + e⁻ ⇌ [MoF₃(OH)₃]²⁻. Its record lists a doubt.", "ωB97M-V": -0.29, "PBE0-D3(BJ)": -0.4, "r²SCAN-D4": -0.69, "LC-ωPBE-D3(BJ)": -0.23}, {"member": "n = 4", "note": "[MoOF₄(OH)]²⁻ + H⁺ + e⁻ ⇌ [MoF₄(OH)₂]²⁻.", "ωB97M-V": -0.21, "PBE0-D3(BJ)": -0.31, "r²SCAN-D4": -0.6, "LC-ωPBE-D3(BJ)": -0.14}, {"member": "n = 5", "note": "[MoOF₅]²⁻ + H⁺ + e⁻ ⇌ [MoF₅(OH)]²⁻.", "ωB97M-V": -0.22, "PBE0-D3(BJ)": -0.32, "r²SCAN-D4": -0.61, "LC-ωPBE-D3(BJ)": -0.15}], "agreement": {"margin": 0.05, "all methods": {"on_each_member's_sign": {"agree": 5, "disagree": 0}, "on_each_pair's_order": {"agree": 5, "disagree": 0, "too_close_to_tell": 5}}, "PBE0-D3(BJ) against ωB97M-V": {"on_each_member's_sign": {"agree": 5, "disagree": 0}, "on_each_pair's_order": {"agree": 5, "disagree": 0, "too_close_to_tell": 5}, "mean_difference": -0.106, "mean_absolute_difference_as_percent_of_the_mean_size": 41.7, "mean_absolute_difference_in_changes_between_members_as_percent_of_their_mean_size": null}, "r²SCAN-D4 against ωB97M-V": {"on_each_member's_sign": {"agree": 5, "disagree": 0}, "on_each_pair's_order": {"agree": 5, "disagree": 0, "too_close_to_tell": 5}, "mean_difference": -0.392, "mean_absolute_difference_as_percent_of_the_mean_size": 154.3, "mean_absolute_difference_in_changes_between_members_as_percent_of_their_mean_size": null}, "LC-ωPBE-D3(BJ) against ωB97M-V": {"on_each_member's_sign": {"agree": 5, "disagree": 0}, "on_each_pair's_order": {"agree": 5, "disagree": 0, "too_close_to_tell": 5}, "mean_difference": 0.064, "mean_absolute_difference_as_percent_of_the_mean_size": 25.2, "mean_absolute_difference_in_changes_between_members_as_percent_of_their_mean_size": null}}}]}